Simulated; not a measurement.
{"formula": "V2Pd8Zn", "space_group": "C2/m", "property": "Bader charges", "method": {"name": "r²SCAN, with Bader's analysis of the density", "program": "our DFT code", "known_error": "In our tests on over 100 crystals, our DFT code's and VASP's mean charges of an element differed by 0.01 e in the median, and by about 0.3 e at most, in perchlorates, where our DFT code's match a calculation with all the electrons."}, "notes": ["Sites are numbered by element in the order of the structure's list, and are given only where an element's atoms differ by 0.05 e or more.", "A Bader charge is not an oxidation state: in a salt it's usually smaller, and in an alloy it also counts how the atoms share the space.", "Our own script averages the atoms' charges, and gives any maximum of the density on a bond between two like atoms of a non-metal or metalloid to those atoms.", "Electrons between the atoms, as in an electride, count as an atom's unless the density has a maximum there.", "The remaining notes are on the crystal's structure and ground state.", "r²SCAN can give a metal moments that are too large, or that the real one lacks, and can choose the wrong order."], "values": {"mean_charges_e": {"V": 1.22, "Pd": -0.37, "Zn": 0.53}, "charges_of_unlike_sites_e": {"Pd1": -0.42, "Pd2": -0.37, "Pd3": -0.43, "Pd4": -0.26}, "mean_basin_volumes_Å3": {"V": 10.1, "Pd": 16.1, "Zn": 11.6}}, "structure": {"cell": {"a": 13.846, "b": 3.926, "c": 6.105, "beta": 104.96}, "sites": [["V", "4i", 0.2749, 0, 0.3529], ["Pd", "4i", 0.0975, 0, 0.4605], ["Pd", "4i", 0.1797, 0, 0.9178], ["Pd", "4i", 0.3553, 0, 0.8001], ["Pd", "4i", 0.4556, 0, 0.2671], ["Zn", "2a", 0, 0, 0]], "relaxed_in": "r²SCAN", "starting_structure": "a calculated one from the Alexandria database"}, "ground_state": {"method": "r²SCAN", "program": "our DFT code", "energy_above_hull_meV_per_atom": 41, "magnetic_order": "antiferromagnetic"}, "run_times": {"this_property": ["Our DFT code, r²SCAN single point with Bader charges (22 atoms, 320 k-points, spin-polarised): 2.2 min on 16 vCPUs (AMD EPYC)."]}}